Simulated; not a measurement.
{"fragment": "CH3", "formula": "CH3", "face": "Rh(111)", "about": "Part of a network of reactions for the thermal atomic layer deposition of Rh on itself. The slab was cut from the crystal at rev-vdW-DF2's lattice (a = 3.811 Å), and is 6.6 Å thick, with its lowest 50% of atoms held. In rev-vdW-DF2's tests of this slab with Cl, CO and an adatom, a finer k-mesh than the energies' moved an energy of adsorption by up to 0.01 eV (0.6%), a wider cell (where the site was the same) by 0.04 eV (2.1%), and more held layers by 0.06 eV (3.0%), where the percentages are of those energies' mean size. The clean slab has no moment in rev-vdW-DF2, but r²SCAN+rVV10 has a magnetic state that is 3 meV an atom lower, which isn't used.", "method": "Plane-wave PAW DFT. rev-vdW-DF2 made the structures and vibrations, from starts that learned potentials proposed, and r²SCAN+rVV10, optB88-vdW and RPBE are single points on those structures. optB88-vdW is close kin to rev-vdW-DF2, so their agreement shows little, and RPBE has no dispersion, so it binds large fragments too weakly. A star marks what is adsorbed. Each fragment is alone in its cell on a clean face, where a film that grows is crowded and rough. Energies are electronic, with no zero-point energy unless they say so. The slab is Rh64, with its lowest 32 atoms held, in a cell of 1.01 nm² by 22.5 Å, with a dipole correction. Its k-mesh is 2×2 shifted for structures and 3×3 shifted for energies, which are extrapolated from a Gaussian smearing of 0.2 eV. Each energy had a search for lower electronic states. rev-vdW-DF2's also tested for a magnet, and the other methods have spin only where it found one. Free molecules and solids were relaxed in rev-vdW-DF2 too, in cells and meshes of their own, and each method has one cutoff for them and the slab. Atoms count as bonded within 1.22 times the sum of their covalent radii plus 0.1 Å, and hollows of different stacking aren't told apart. Wavenumbers are with the slab held still, so by the reduced mass the stretch of a bond to one of its atoms is too low, by up to about half where that atom is much the lighter.", "search": "The learned potential PET-MAD relaxed 32 starts, which were made by docking it at random sites. It then tried 16 changes to the lowest. Another learned potential relaxed 96 more starts. DFT relaxed 4 of the proposed structures.", "known_errors": ["Against 9 binding energies of H, O and small molecules on Ru, Rh and Ir, derived from measurements, the mean absolute error was 0.33 eV (29% of the mean size) in rev-vdW-DF2, 0.49 (43%) in r²SCAN+rVV10, 0.33 (29%) in optB88-vdW and 0.29 (25%) in RPBE. In rev-vdW-DF2, all of them were too strong. RPBE's error is mostly that of NH₃ and two alkanes, which it binds too weakly or not at all. In rev-vdW-DF2, 7 differences between them of over 0.2 eV (0.61 on average) were 25% off, and 100% had the right sign. So rev-vdW-DF2 missed our pass mark (0.2 eV and 25%, with differences under 50% off and 85% right in sign). Trends between faces are barely tested. No measured case had a halogen, a precursor or a large ligand, or was on Mo or a compound.", "A random 75 early fragments were searched again, about three times as hard and from another seed. In rev-vdW-DF2 that found a state over 0.1 eV lower (3% of a mean formation energy) in 6 of them, by at most 0.8 eV. The larger ones among them had had about 50 to 65 starts on PET-MAD, where later ones have 112."], "adsorption_energy_eV": {"reaction": "CH3(g) → CH3*", "unpaired_electrons_in_the_gas": 1, "rev-vdW-DF2": -2.13, "r²SCAN+rVV10": -2.13, "optB88-vdW": -1.99, "RPBE": -1.41, "range": "0.72 eV, 38% of their mean size (0.14 eV without RPBE)", "signs": "agree"}, "formation_energy_eV": {"reaction": "CH4(g) → CH3* + 0.5 H2(g)", "rev-vdW-DF2": 0.33, "r²SCAN+rVV10": 0.21, "optB88-vdW": 0.42, "RPBE": 0.96, "range": "0.75 eV, 156% of their mean size (0.21 eV without RPBE)", "signs": "agree"}, "desorption": {"about": "Whole, by detailed balance with an ideal gas, assuming that every collision sticks with no barrier, on 15 sites a nm². It may react sooner. The adsorbate's atoms vibrate harmonically on a rigid slab, with imaginary modes and those under 50 cm⁻¹ raised to that, which understates the entropy of what is loosely bound.", "°C": [200, 300, 400], "rev-vdW-DF2_zero_point_change_on_adsorbing_eV": 0.08, "free_energy_of_adsorption_at_10_Pa_eV": {"rev-vdW-DF2": [-0.94, -0.69, -0.45], "r²SCAN+rVV10": [-0.94, -0.7, -0.46], "optB88-vdW": [-0.8, -0.55, -0.31], "RPBE": [-0.22, 0.02, 0.26]}, "log10_rate_constant_per_s": {"rev-vdW-DF2": [-5.7, -1.8, 0.8], "r²SCAN+rVV10": [-5.7, -1.8, 0.8], "optB88-vdW": [-4.2, -0.6, 1.9], "RPBE": [2.0, 4.5, 6.2], "range": [7.7, 6.3, 5.4], "range_without_RPBE": [1.5, 1.2, 1.1]}}, "in_rev-vdW-DF2": {"bonded": "C to 3 Rh", "bonds_to_the_slab_Å": {"C1–Rh(s)": [2.25, 2.26, 2.26]}, "own_bonds_Å": {"C1–H2": 1.12, "C1–H3": 1.12, "C1–H4": 1.12}, "bader_charge_e": -0.19, "bader_charges_e": {"C1": -0.34, "H2": 0.05, "H3": 0.05, "H4": 0.05}, "work_function_eV": {"clean": 5.43, "with_it": 5.04}, "d_band_centre_of_the_bonded_atoms_when_clean_eV": -1.77, "largest_move_of_a_slab_atom_Å": 0.05, "wavenumbers_cm-1": "198 206 337 416 448 456 1168 1267 1269 2687 2739 2744", "poses_and_their_eV_above_it_on_the_structures_mesh": [["C to 3 Rh", 0.0], ["C to 3 Rh", 0.05], ["C to 1 Rh", 0.15]], "structure_Å": "C1 0.00 0.00 1.66; H2 0.90 0.52 2.09; H3 0.00 -1.04 2.10; H4 -0.90 0.52 2.10; Rh(s) 1.38 0.78 0.04; Rh(s) 0.01 -1.58 0.04; Rh(s) -1.35 0.78 0.04"}, "run_times": ["a search for a fragment's poses with the learned potential PET-MAD (68 atoms): 104 s on 16 vCPUs (AMD EPYC).", "relaxations with a learned potential, and not DFT (68 atoms): 9 s on one shared H100.", "rev-vdW-DF2 relaxation of a slab, 5 runs (64 to 68 atoms): 27 to 54 s each on 16 vCPUs (AMD EPYC).", "rev-vdW-DF2 single point on a slab, with a search for lower electronic states, 3 runs (64 to 68 atoms): 21 to 292 s each on 16 vCPUs (AMD EPYC).", "r²SCAN+rVV10 single point on a slab, with a search for lower electronic states, 2 runs (64 to 68 atoms): 103 to 116 s each on 16 vCPUs (AMD EPYC).", "optB88-vdW single point on a slab, with a search for lower electronic states, 2 runs (64 to 68 atoms): 41 to 43 s each on 16 vCPUs (AMD EPYC).", "RPBE single point on a slab, with a search for lower electronic states, 2 runs (64 to 68 atoms): 26 to 32 s each on 16 vCPUs (AMD EPYC).", "rev-vdW-DF2 force constants of an adsorbate by finite differences in the DFT code (68 atoms): 248 s on 16 vCPUs (AMD EPYC)."]}